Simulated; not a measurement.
{"formula": "Sr2ScInSe5", "space_group": "Cmc2_1", "property": "electric field gradients and quadrupole couplings", "method": {"name": "r²SCAN+rVV10", "program": "dft", "known_error": "In our tests on 74 crystals, 83 quadrupole couplings of various elements lay typically 10% from the measured ones, and within 25% four times in five, though small ones can be far off."}, "notes": ["The gradients are for atoms at rest. Vzz is the tensor's principal value of largest size. A coupling is the size of eQVzz/h, for the isotope's tabulated quadrupole moment Q (Stone, IAEA, INDC(NDS)-0833, 2021). A site's number counts its element's sites in the structure's order.", "Spin–orbit coupling is left out, which can move the gradients at and beside In. In our tests it moved some heavy elements' by next to nothing, and Bi's in Bi₂Se₃ by over half.", "The remaining notes are on the crystal's structure and ground state.", "The gap in r²SCAN+rVV10 is typically 20 to 30% too narrow, by our tests."], "values": {"sites": {"Sr1": {"Vzz_1e21_V_per_m2": -4.11, "asymmetry": 0.49, "isotope": "87Sr", "quadrupole_coupling_size_MHz": 30.3, "highest_NQR_line_MHz": 4.96}, "Sr2": {"Vzz_1e21_V_per_m2": -1.46, "asymmetry": 0.62, "isotope": "87Sr", "quadrupole_coupling_size_MHz": 10.7, "highest_NQR_line_MHz": 1.73}, "Sc": {"Vzz_1e21_V_per_m2": 0.81, "asymmetry": 0.03, "isotope": "45Sc", "quadrupole_coupling_size_MHz": 4.33, "highest_NQR_line_MHz": 0.929}, "In": {"Vzz_1e21_V_per_m2": 12.3, "asymmetry": 0.77, "Vzz_axis": "towards a neighbouring Se", "isotope": "115In", "quadrupole_coupling_size_MHz": 229, "highest_NQR_line_MHz": 36.2}, "Se1": {"Vzz_1e21_V_per_m2": -16.9, "asymmetry": 0.69}, "Se2": {"Vzz_1e21_V_per_m2": -6.08, "asymmetry": 0.73}, "Se3": {"Vzz_1e21_V_per_m2": 8.09, "asymmetry": 0.51}, "Se4": {"Vzz_1e21_V_per_m2": -3.91, "asymmetry": 0.55}, "Se5": {"Vzz_1e21_V_per_m2": 25.1, "asymmetry": 0.07}}}, "structure": {"cell": {"a": 4.092, "b": 18.004, "c": 12.926}, "sites": [["Sr", "4a", 0, 0.1155, 0], ["Sr", "4a", 0, 0.1354, 0.3679], ["Sc", "4a", 0, 0.2143, 0.6592], ["In", "4a", 0, 0.4491, 0.2383], ["Se", "4a", 0, 0.0545, 0.6186], ["Se", "4a", 0, 0.2866, 0.0216], ["Se", "4a", 0, 0.3084, 0.3063], ["Se", "4a", 0, 0.3587, 0.6798], ["Se", "4a", 0, 0.4939, 0.9149]], "relaxed_in": "r²SCAN+rVV10", "starting_structure": "a calculated one from the Alexandria database"}, "ground_state": {"method": "r²SCAN+rVV10", "program": "dft", "energy_above_hull_meV_per_atom": 18, "magnetic_order": "none"}, "notes_on_the_results": {"notes": ["By Löwdin's projections, In's p orbital along the axis of Vzz holds 0.51 electrons, and the two across it 0.57 each on average. These counts move charge from anions to cations, so they compare only between sites with like neighbours, and to about 0.03 electron. In our tests an imbalance of under 0.2 electron followed the gradient poorly."]}, "run_times": {"this_property": ["r²SCAN+rVV10 single point with electric field gradients (18 atoms, 80 k-points): 25 s on 16 vCPUs (AMD EPYC).", "r²SCAN+rVV10 single point (18 atoms, 80 k-points): 26 s on 16 vCPUs (AMD EPYC).", "Together these used 14 vCPU-minutes."]}}